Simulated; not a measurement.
{"property": "how strain changes a hop's barrier", "host": "rock-salt MgO", "formula": "MgO", "defect": "Be on a site of Mg paired with a vacancy of Mg", "symbol": "Be_Mg–v_Mg", "method": "Plane-wave PAW DFT, in a supercell of 160 sites with one k-point away from Γ, Gaussian smearing of 0.01 eV and no symmetry, at 0 K and without vibrations, dispersion or spin–orbit coupling. The starts are the lowest form and the highest saddle of the lowest path for long-range travel that a search with elastic bands had found in r²SCAN, without strain and with an older build. That path keeps the vacancy within 4.3 Å of the guest. r²SCAN relaxed the atoms to 0.005 eV/Å without strain, and to 0.01 at each strain of the series. The saddle, to twice those forces, came from a minimum-mode search that tested its curvature and order once but not its ends, and was mostly followed by relaxations across that mode and our own Newton steps along it. HSE06 and PBEsol each moved the atoms again, without strain. Each method has its own lattice and elastic constants, and its cutoff's middle is 570 eV in r²SCAN, 510 eV in HSE06 and 510 eV in PBEsol. Each relaxed cell was searched for lower electronic states. A strained one starts from the unstrained structure and magnetic order, so another form may come lower under strain. Dipoles come from the stress less the perfect supercell's, averaged over the defect's own symmetry. Charged formation energies have Kumagai and Oba's correction, with r²SCAN's static permittivity and its slope in the strain. Their dipoles take the band edge's own slope, in place of the program's estimated offset. A barrier is a plain difference of energies.", "known_error": "This kind missed its check against measurements. The main methods missed five measured migration volumes, all small, by 93% of their mean size on average. Only one was in a host with a gap, germanium, where r²SCAN has the right sign but over twice the size. No saddle's anisotropy was checked. A migration volume can depend on the supercell's size, mostly in oxides and Ge. In r²SCAN a larger supercell changed 13 of 77 migration volumes by over 10% and 0.5 Å³, with a median of 19% among those. Ten of them were among the 32 in oxides, and two among the five in Ge.", "definitions": "Strain and stress are positive in tension. The conventional cell's a lies along x and its b in the plane of x and y, and tensors are listed as xx, yy, zz, yz, xz and xy. The elastic dipole is minus the formation energy's slope in the strain, with the atoms' chemical potentials fixed. The relaxation volume is that energy's slope in the pressure, where 1 Å³ is 6.24 meV/GPa. It's the crystal's change of volume at a fixed number of sites. An atom's listed neighbours are only its nearest, and may leave out bonds that are over about a tenth longer. So these volumes and the series leave out the new site that a vacancy's atom may take elsewhere, which its formation volume and enthalpy would include. A charged defect's values depend on where its electrons go, and have the Fermi level tied to the valence band's top unless they name the conduction band. Where a strain splits either edge, dipoles and slopes take its mean. The barrier is the saddle's energy over the lowest form's, which needn't lie beside it, and leaves out the defect's formation. The migration dipole is the saddle's less the mean over the lowest form's orientations, and a positive migration volume means that pressure raises the barrier. Under biaxial strain the crystal is a film on the named plane with a free face, and under uniaxial stress a bar along the named direction with free sides, both by linear elasticity. Slopes are for the printed orientation under each equivalent plane or direction. The series takes at each sign the one that lowers the energy most, as if the defect could turn, and does so for the form and the saddle separately, so it gives the easiest copy of this hop, which needn't be enough for long-range travel. The barrier's slopes hold only while a strain splits the lowest form's orientations by less than kT.", "notes": ["Another form lay within 0.15 eV of the lowest, and could fall below it under strain.", "This charge needn't be the stable one at a given Fermi level."], "host_crystal": {"space_group": "Fm-3m", "a_b_c_Å": {"r²SCAN": [4.204, 4.204, 4.204], "HSE06": [4.202, 4.202, 4.202], "PBEsol": [4.215, 4.215, 4.215]}, "volume_per_atom_Å3": {"r²SCAN": 9.29, "HSE06": 9.27, "PBEsol": 9.36}, "bulk_modulus_GPa": {"r²SCAN": 167, "HSE06": 167, "PBEsol": 157}, "elastic_constants_in_r²SCAN_GPa": {"C11": 310, "C12": 95, "C44": 157}, "band_gap_eV": {"r²SCAN": 5.69, "HSE06": 6.55, "PBEsol": 4.62}, "gap_under_pressure_meV_per_GPa": {"r²SCAN": 61.2, "HSE06": 64.5, "PBEsol": 61.0}}, "lowest_form": {"charge": -2, "net_spin_μB": 0, "structure_in_r²SCAN": {"point_group_within_0.1_Å": "m", "in_words": "One Be has 3 O at 1.58 to 1.73 Å, and lies 0.84 Å from a site of Mg, which in the perfect crystal has 6 neighbours at a mean 2.10 Å. A site of Mg, which in the perfect crystal has 6 neighbours at a mean 2.10 Å, is empty, with 6 O at 2.15 to 2.26 Å from its middle.", "nearest_atoms_Å": ["Be -0.78 -0.78 -0.18", "O -1.37 0.66 0.13", "O 0.66 -1.37 0.13", "O -1.25 -1.25 -1.77", "O 0.78 0.78 2.42", "O 0.78 3.02 0.17", "O 3.02 0.78 0.17", "O 0.78 0.78 -2.08"]}, "Bader_charges_and_volumes_in_r²SCAN": "Be +1.76 e and 1.7 Å³; the perfect host's Mg +1.74 e and 4.4 Å³; the perfect host's O -1.74 e and 14.1 Å³", "elastic_dipole_eV": {"r²SCAN": [1.2, 1.2, 2.9, -1.8, -1.8, 2.1], "HSE06": [1.7, 1.7, 3.6, -1.9, -1.9, 2.1], "PBEsol": [0.8, 0.8, 2.3, -1.6, -1.6, 2.0]}, "relaxation_volume_Å3": {"r²SCAN": 1.7, "HSE06": 2.2, "PBEsol": 1.3}, "relaxation_volume_with_the_Fermi_level_at_the_conduction_band_Å3": {"r²SCAN": -17.9, "HSE06": -18.4, "PBEsol": -18.2}}, "saddle": {"charge": -2, "net_spin_μB": 0, "structure_in_r²SCAN": {"point_group_within_0.1_Å": "1", "in_words": "One Be has 3 O at 1.57 to 1.68 Å, and lies 0.65 Å from a site of Mg, which in the perfect crystal has 6 neighbours at a mean 2.10 Å. One Mg lies between the sites, with 2 O at 1.81 to 1.84 Å, 1 O at 2.26 Å and 2 Mg at 2.51 to 2.52 Å. A site of Mg, which in the perfect crystal has 6 neighbours at a mean 2.10 Å, is empty, with 6 O at 2.09 to 2.31 Å from its middle. A site of Mg, which in the perfect crystal has 6 neighbours at a mean 2.10 Å, is empty, with 5 O at 2.08 to 2.31 Å and 1 O at 2.48 Å from its middle. The host's other largest moves are O by 0.40 Å.", "nearest_atoms_Å": ["Mg -0.17 0.29 0.67", "Be 0.47 -0.35 -2.13", "O 1.03 0.00 -0.70", "O -1.05 -0.03 -2.51", "O 0.85 -1.97 -2.42", "O -1.40 0.03 1.98", "O 0.82 2.11 1.67", "O -1.12 2.12 -0.26", "O 0.86 -2.12 1.73", "O -1.17 -2.13 -0.29", "O 3.11 0.03 1.73", "O -3.43 0.03 -0.32", "O 0.88 0.03 4.01", "Mg -1.28 2.21 1.85", "Mg 0.97 2.25 -0.45"]}, "Bader_charges_and_volumes_in_r²SCAN": "Be +1.76 e and 1.6 Å³; Mg +1.73 e and 5.2 Å³", "elastic_dipole_eV": {"r²SCAN": [7.9, 4.0, 7.0, -0.7, -8.9, 2.0], "HSE06": [8.4, 5.0, 7.6, -0.7, -8.8, 2.1], "PBEsol": [7.0, 3.1, 5.9, -0.5, -8.4, 1.8]}, "relaxation_volume_Å3": {"r²SCAN": 6.1, "HSE06": 6.7, "PBEsol": 5.4}, "relaxation_volume_with_the_Fermi_level_at_the_conduction_band_Å3": {"r²SCAN": -13.5, "HSE06": -13.9, "PBEsol": -14.1}}, "hop": {"largest_moves_between_its_ends": "Mg by (2.0, 0.0, 1.9) Å", "barrier_eV": {"r²SCAN": 1.97, "HSE06": 1.93, "PBEsol": 1.84}, "migration_dipole_eV": {"r²SCAN": [6.2, 2.3, 5.3, -0.7, -8.9, 2.0], "HSE06": [6.2, 2.7, 5.3, -0.7, -8.8, 2.1], "PBEsol": [5.8, 1.9, 4.7, -0.5, -8.4, 1.8]}, "migration_volume_Å3": {"r²SCAN": 4.4, "HSE06": 4.5, "PBEsol": 4.2}, "slopes_of_the_barrier": {"meV_per_%_of_biaxial_strain": {"(0 0 1)": {"r²SCAN": -53, "HSE06": -55, "PBEsol": -48}, "(0 1 0)": {"r²SCAN": -101, "HSE06": -97, "PBEsol": -93}, "(1 0 0)": {"r²SCAN": -38, "HSE06": -41, "PBEsol": -30}}, "meV_per_%_of_strain_under_uniaxial_stress": {"[1 1 0]": {"r²SCAN": -46, "HSE06": -48, "PBEsol": -41}, "[1 -1 0]": {"r²SCAN": -4, "HSE06": -5, "PBEsol": -4}, "[1 0 -1]": {"r²SCAN": -142, "HSE06": -138, "PBEsol": -132}, "[0 1 1]": {"r²SCAN": -11, "HSE06": -12, "PBEsol": -8}, "[1 0 1]": {"r²SCAN": 46, "HSE06": 45, "PBEsol": 45}, "[0 1 -1]": {"r²SCAN": -26, "HSE06": -27, "PBEsol": -20}}}, "classical_rates_with_an_assumed_prefactor_of_1e13_per_s": {"at_400_°C": {"log10_of_hops_per_s": {"r²SCAN": -1.8, "HSE06": -1.4, "PBEsol": -0.8}, "factor_at_1_GPa_of_pressure": {"r²SCAN": 0.62, "HSE06": 0.61, "PBEsol": 0.64}, "range_of_the_methods_in_decades": 1.0}}}, "agreement_of_the_methods": "Each of the defect's volumes and slopes has 3 methods. Of the 13 that aren't close to zero, they agree on every sign, and their range is a median 14% of the largest size.", "series_in_r²SCAN": {"hydrostatic_pressure": {"volume_change_%": [-1.5, 0.0, 1.5], "pressure_GPa": [2.58, 0.0, -2.42], "lowest_form": {"mean_distance_from_Be_to_its_3_nearest_O_Å": [1.632, 1.633, 1.634], "mean_distance_from_an_empty_site_of_Mg_to_its_neighbours_Å": [2.197, 2.212, 2.226]}, "saddle": {"mean_distance_from_Be_to_its_3_nearest_O_Å": [1.619, 1.617, 1.615], "mean_distance_from_an_empty_site_of_Mg_to_its_neighbours_less_any_that_has_left_its_site_Å": [2.213, 2.226, 2.24]}, "barrier_eV": [2.04, 1.972, 1.901]}, "biaxial_strain_on_(0 0 1)_unless_another_is_named": {"strain_%": [-2.0, -1.0, 0.0, 1.0, 2.0], "stress_GPa": [-7.88, -3.7, 0.0, 3.26, 6.12], "volume_change_per_unit_strain": 1.39, "lowest_form": {"plane": ["(0 0 1)", "(0 0 1)", null, "(0 1 0)", "(0 1 0)"], "mean_distance_from_Be_to_its_3_nearest_O_Å": [1.625, 1.629, 1.633, 1.632, 1.632], "mean_distance_from_an_empty_site_of_Mg_to_its_neighbours_Å": [2.186, 2.199, 2.212, 2.225, 2.239]}, "saddle": {"plane": ["(1 0 0)", "(1 0 0)", null, "(0 1 0)", "(0 1 0)"], "mean_distance_from_Be_to_its_3_nearest_O_Å": [1.632, 1.623, 1.617, 1.617, 1.618], "mean_distance_from_an_empty_site_of_Mg_to_its_neighbours_less_any_that_has_left_its_site_Å": [2.2, 2.213, 2.226, 2.237, 2.248]}, "barrier_eV": [2.038, 2.017, 1.972, 1.883, 1.8]}, "uniaxial_stress_along_[1 1 0]_unless_another_is_named": {"strain_%": [-1.0, 0.0, 1.0], "stress_GPa": [-3.4, 0.0, 3.19], "volume_change_per_unit_strain": 0.66, "lowest_form": {"direction": ["[1 -1 0]", null, "[1 0 -1]"], "mean_distance_from_Be_to_its_3_nearest_O_Å": [1.629, 1.633, 1.63], "mean_distance_from_an_empty_site_of_Mg_to_its_neighbours_Å": [2.207, 2.212, 2.218]}, "saddle": {"direction": ["[1 0 1]", null, "[1 0 -1]"], "mean_distance_from_Be_to_its_3_nearest_O_Å": [1.616, 1.617, 1.616], "mean_distance_from_an_empty_site_of_Mg_to_its_neighbours_less_any_that_has_left_its_site_Å": [2.22, 2.226, 2.231]}, "barrier_eV": [1.956, 1.972, 1.856]}}, "run_times": ["r²SCAN relaxation and search for lower states of the perfect supercell, in the DFT code (160 atoms): 104 s on 8 vCPUs (AMD EPYC).", "r²SCAN relaxation and search for lower states, in the DFT code (159 atoms): 143 s on 8 vCPUs (AMD EPYC).", "r²SCAN relaxations and searches for lower states under strain of the perfect supercell, in the DFT code, 7 runs (160 atoms): 143 to 324 s each on 8 vCPUs (AMD EPYC).", "r²SCAN relaxations and searches for lower states under strain, in the DFT code (159 atoms): 1,418 s on 8 vCPUs (AMD EPYC 9755).", "r²SCAN saddle search and search for lower states, in the DFT code (159 atoms): 465 s on 8 vCPUs (AMD EPYC).", "r²SCAN saddle searches and searches for lower states under strain, in the DFT code (159 atoms): 1,193 s on 8 vCPUs (AMD EPYC 9755).", "HSE06 relaxation and search for lower states of the perfect supercell, in the DFT code (160 atoms): 27 s on one H100.", "HSE06 relaxation and search for lower states, in the DFT code (159 atoms): 27 s on one H100.", "HSE06 saddle search and search for lower states, in the DFT code (159 atoms): 24 s on one H100.", "PBEsol relaxation and search for lower states of the perfect supercell, in the DFT code (160 atoms): 60 s on 8 vCPUs (AMD EPYC).", "PBEsol relaxation and search for lower states, in the DFT code (159 atoms): 122 s on 8 vCPUs (AMD EPYC 9755).", "PBEsol saddle search and search for lower states, in the DFT code (159 atoms): 108 s on 8 vCPUs (AMD EPYC 9755)."]}